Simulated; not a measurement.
{"formula": "CdZnO2", "space_group": "Pna2_1", "property": "band gap", "method": {"name": "HSE06, without phonons or spin–orbit coupling, but for the values that name the coupling", "program": "dft", "known_error": "In our tests on 31 oxides and halides of Zn, Cd, Ga, In, Ge, Sn or Sb, HSE06's gap was nearly always narrower than the measured one, by 0.55 eV on average."}, "caution": "The crystal's structure or ground state is in some doubt; see the notes after the results.", "values": {"band_gap_eV": 1.6, "gap_type": "direct", "valence_top_at": "Γ", "conduction_bottom_at": "Γ", "least_direct_gap_eV": 1.6, "band_gap_with_spin_orbit_eV": 1.58}, "structure": {"cell": {"a": 5.897, "b": 6.894, "c": 5.449}, "sites": [["Cd", "4a", 0.0898, 0.1229, 0], ["Zn", "4a", 0.0765, 0.6266, 0.0029], ["O", "4a", 0.0613, 0.6076, 0.3638], ["O", "4a", 0.1004, 0.1423, 0.4073]], "relaxed_in": "r²SCAN", "starting_structure": "a calculated one from the Alexandria database"}, "ground_state": {"method": "r²SCAN", "program": "dft", "energy_above_hull_meV_per_atom": 41, "band_gap_eV": 0.48, "magnetic_order": "none"}, "notes_on_the_results": {"notes": ["The gap with spin–orbit coupling is HSE06's, less the 0.02 eV that the coupling takes from the gap in r²SCAN on this structure.", "The remaining notes are on the crystal's structure and ground state.", "Learned potentials relaxed some other structures of this formula and put them higher, and DFT didn't calculate them, so one may still be lower."]}, "run_times": {"this_property": ["HSE06 single point (16 atoms, 90 k-points): 72 s on 16 vCPUs (AMD EPYC).", "r²SCAN+SOC single point with band energies (16 atoms, 72 k-points, with a search for the band edges): 3.7 min on 16 vCPUs (AMD EPYC).", "Together these used 79 vCPU-minutes.", "Of these, the runs added for a study of the band edges with spin–orbit coupling used 60 vCPU-minutes."]}}